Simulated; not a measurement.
{"formula": "Mg2ZnTe3", "space_group": "Cc", "property": "point defect", "of": {"defect": "Ho on Zn's site"}, "method": {"name": "r²SCAN+rVV10 supercell at one k-point, searched from several starting structures in PBEsol, corrected for its size, and set against HSE06's band edges, with the 4f electrons of Ho held in the core, as many as Ho³⁺ has", "program": "VASP 6.6.1, with our DFT code for the band edges and the permittivity, and pydefect 0.10.1 for the correction", "known_error": "This sort of defect wasn't checked systematically, but donors' levels deeper than 0.1 eV were 0.4 eV from measured ones on average, and anion vacancies' 0.6 eV; any level at which the 4f shell of Ho gains or loses an electron is missing, and so is any charge that needs one; formation energies were 0.5 eV off for Schottky and Frenkel pairs, nearly all in halides, and a like calculation of neutral oxygen vacancies was 0.8 eV off."}, "notes": ["Charges from +1 to −3 were calculated, in a supercell of 48 atoms whose images lie 11.8 Å apart. There, at one mean-value k-point, away from Γ, VASP relaxed 21 defect structures with PBEsol, and then, with r²SCAN+rVV10, the best at each charge that the defect held. A relaxation stops, often at its first step in the second functional, once it is predicted to gain under 4 meV more in the first or 8 meV in the second, and that gain is counted. One that runs out of steps may have up to 50 meV left. The size correction (after Kumagai and Oba) uses a static permittivity of 8.2.", "This Ho has its usual valence at a charge of +1, so at −1 the last electrons may be trapped on the host's atoms beside it. Only the nearest neighbours are listed, so longer bonds may be left out. HSE06 often makes so wide a gap too narrow, by a few tenths of an eV or, in the widest, by over 2 eV, so levels may lie further from one edge or both than is given, and one just inside the true gap may be missed. The edges' error also passes into the formation energies of charged states, and of those with a shallow or localised carrier.", "The remaining notes are on the crystal's structure and ground state.", "The gap in r²SCAN+rVV10 is typically 20 to 30% too narrow, by our tests.", "With spin–orbit coupling a gap in r²SCAN+rVV10 is usually too narrow, so it needn't be nearer the real one than the gap without."], "caution": "Some of these results are doubtful; see the notes after them.", "values": {"host_band_gap_eV": 2.93, "stable_charges": [1, -1], "transition_levels": [{"charges": "+1/-1", "above_valence_band_eV": 2.32, "below_conduction_band_eV": 0.61}], "formation_energy_with_fermi_level_at_valence_band_top_eV": {"+1": -0.17, "-1": 4.47, "-2": 7.7, "-3": 11.09}, "formation_energy_with_fermi_level_in_mid_gap_eV": 1.29, "growth_for_these_energies": {"favours_the_defect": "most", "chemical_potentials_from_elements_at_0_K_eV": {"Ho": -2.58, "Zn": -0.02}, "in_equilibrium_with": ["the phases into which the crystal would decompose, in its place", "solid ZnTe from the Materials Project", "solid HoZn₁₁ (structure by analogy)", "solid Ho₂Te₃ from the Materials Project"]}}, "structure": {"cell": {"a": 7.737, "b": 13.444, "c": 7.714, "beta": 109.17}, "sites": [["Mg", "4a", 0, 0.0841, 0], ["Mg", "4a", 0.0006, 0.253, 0.5006], ["Zn", "4a", 0.0012, 0.4199, 0.0014], ["Te", "4a", 0.3633, 0.4159, 0.1189], ["Te", "4a", 0.3799, 0.2421, 0.6199], ["Te", "4a", 0.3824, 0.077, 0.1364]], "relaxed_in": "r²SCAN+rVV10", "starting_structure": "a calculated one from the Alexandria database"}, "ground_state": {"method": "r²SCAN+rVV10", "program": "our DFT code", "energy_above_hull_meV_per_atom": 14, "magnetic_order": "none"}, "notes_on_the_results": {"notes": ["Aligned by the mean electrostatic potential, HSE06's valence-band top lies 0.27 eV below r²SCAN+rVV10's, and its conduction-band bottom 0.06 eV above r²SCAN+rVV10's, whose gap is 2.59 eV with the supercell's settings. These values leave out spin–orbit coupling, which narrows the ground state's gap by 0.25 eV. Unless it is said below, a deep level stays put while those edges move, so its depth changes by that edge's shift.", "The level (+1/−1) takes more than one electron at once (negative U), and there the charge 0 lies 0.16 eV higher with its electron self-trapped (and its self-interaction taken out).", "At a charge of +1, it has 4 Te at 2.91 Å, where Zn had 4 Te at 2.65 Å. At a charge of −1, it has 1 Zn at 2.87 Å and 4 Te at 2.89 to 3.06 Å, where Zn had 4 Te at 2.65 Å, and lies 0.4 Å off the site, and one Zn atom has moved 1.8 Å towards the defect's site.", "At a charge of −3 it or the atoms near it can rearrange, but the best such structure that was found misses being stable by 0.76 eV where it comes nearest: it has 1 Zn at 2.86 Å, 4 Te at 2.93 to 3.16 Å and 2 Mg at 3.41 Å, where Zn had 4 Te at 2.65 Å, and lies 0.6 Å off the site, and one Zn atom has moved 1.8 Å towards the defect's site.", "These energies put the crystal 14 meV per atom above its competing phases of other formulas, which is within the functional's error, so it is taken as level with them, which narrows the chemical potentials' range or fixes them.", "The following capture's numbers are only for information, and aren't settled, since one of its two states is never stable. At a charge of 0 the defect can capture a hole from the valence-band top, which frees 2.49 eV. The atoms then move, by 3.6 amu^½ Å in mass-weighted distance, and give 0.20 eV to phonons, so the emission peaks at 2.28 eV. Of that relaxation, 0.09 eV is the correction for the cell's size, mostly for the ions' polarisation beyond it. The motion and its forces are only those within the cell. By the forces that set off that motion, the phonons' mean energy is 22 meV, and so the Huang–Rhys factor is 9.2. That makes the band 0.16 eV wide at half its height in the cold, and 0.25 eV at 300 K. The two states' parabolas cross 6.4 eV up, which is the classical barrier to capture without light. Any error in HSE06's gap passes into these energies. This capture is at the level (+1/0), 2.49 eV above the valence-band top and 0.44 eV below the conduction-band bottom. That isn't among the levels above, since the state at a charge of 0 misses being stable by 0.16 eV where it comes nearest. In that state the electron traps itself. 68% of its orbital is on one Ho, with 8% on one Zn, 4.8 Å away. The Ho's 4 bonds to Te, of 2.91 Å, change by between −0.01 and +0.04 Å.", "At a charge of −3 at least one starting structure didn't settle, or rearranged the whole cell, and is left out. The 4f electrons of Ho are held in the core, so any band edge, level or trapping that they would bring is left out.", "With the Fermi level at the valence-band top, the formation energy is 2.31 eV at a charge of 0. By these runs that charge is never stable.", "With the Fermi level less than 0.17 eV above the valence-band top its energy is below zero, so it would form until it had pushed the Fermi level back."]}, "run_times": {"this_property": ["Our DFT code, r²SCAN single point, 2 runs (12 atoms): 28 s (3×3×3 k-mesh) and 40 s (5×5×5 k-mesh) on 4 vCPUs.", "Our DFT code, r²SCAN single point with band energies, 3 runs (12 atoms): from 17 s (4×4×4 k-mesh, bands at 4 k-points) to 2.6 min (3×3×3 k-mesh, bands at 80 k-points) on 4 vCPUs, summing to 3.2 min.", "Our DFT code, HSE06 single point with band energies (12 atoms, 3×3×3 k-mesh, bands at 3 k-points): 75 s on 16 vCPUs (AMD EPYC).", "Our DFT code, r²SCAN DFPT Γ-point phonons, permittivity and Born charges with their ground state (12 atoms, 36 k-points, further k-points of its own for the field's response): 8.8 min on 4 vCPUs (Intel Xeon Platinum 8259CL).", "pydefect, finite-size charge corrections, 28 runs: 2 to 4 s each on 4 vCPUs (AMD EPYC), summing to 76 s.", "Its runs, timed or not, include those on the perfect crystal, and any on an element, but not those behind its hull of competing phases."]}}